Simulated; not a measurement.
{"formula": "La8Ir3PTe4", "space_group": "R-3m", "property": "plasma frequency and Fermi velocity", "method": {"name": "r²SCAN+rVV10", "program": "The DFT code and BoltzTraP2 26.3.1", "known_error": "In our tests on 28 metals, its plasma frequencies missed the measured ones by 13% in the median and were mostly too high, most of all in the magnets Fe and FeSn, at 1.7 and 2.6 times the measured."}, "notes": ["BoltzTraP2 interpolated the bands from 55 irreducible k-points. The sums over the Fermi surface are at 300 K, without spin–orbit coupling. The plasma frequency is Drude's, unscreened. All electrons are taken to have one mean free path λ, which isn't calculated. Correlations that make electrons heavier are left out."], "values": {"plasma_frequency_eV": 2.26, "rms_fermi_velocity_1e5_m_per_s": 3.04, "resistivity_times_mean_free_path_1e-16_ohm_m2": 31.8, "lowest_plasma_frequency_eV": 2.03, "highest_plasma_frequency_eV": 2.65, "resistivity_times_mean_free_path_along_best_axis_1e-16_ohm_m2": 24.0, "resistivity_times_mean_free_path_along_worst_axis_1e-16_ohm_m2": 37.9}, "structure": {"cell": {"a": 8.614, "c": 22.632}, "sites": [["La", "6c", 0, 0, 0.2378], ["La", "18h", 0.1629, 0.8371, 0.0969], ["Ir", "9d", 0.5, 0, 0.5], ["P", "3b", 0, 0, 0.5], ["Te", "3a", 0, 0, 0], ["Te", "9e", 0.5, 0, 0]], "relaxed_in": "r²SCAN+rVV10", "starting_structure": "a calculated one from the Alexandria database"}, "ground_state": {"method": "r²SCAN+rVV10", "program": "dft", "energy_above_hull_meV_per_atom": 31, "magnetic_order": "none"}, "notes_on_the_results": {"notes": ["The plasma frequency is 2.03 eV in the ab plane and 2.65 along c, with a root mean square of 2.26. On their own k-mesh, these sums have 0.64 states per eV and atom at the Fermi level.", "The resistivity times λ is 37.9 × 10⁻¹⁶ Ω m² in the ab plane and 24.0 along c, with a harmonic mean of 31.8."]}, "run_times": {"this_property": ["r²SCAN+rVV10 single point with band energies, 3 runs (16 atoms, 100 k-points): from 13 s (bands at 55 k-points) to 57 s (bands at 320 k-points) on 16 vCPUs (AMD EPYC), summing to 86 s.", "BoltzTraP2, band interpolation and Boltzmann transport, 2 runs (16 atoms, 6 bands): 2 s (28 irreducible k-points) and 2 s (55 irreducible k-points) on 4 vCPUs (AMD EPYC).", "Together these used 23 vCPU-minutes."]}}